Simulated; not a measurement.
{"formula": "CoNi9Ga2", "space_group": "P4/mmm", "property": "magnetocrystalline anisotropy and orbital moments", "method": {"name": "r²SCAN with spin–orbit coupling, in the projected form, by second variation, summed by tetrahedra, without the spins' canting", "program": "dft", "known_error": "On 20 ferromagnetic metals in our tests, given their measured structures and orders, it had the measured easy direction for 16 and the anisotropy constant within a factor of two for 10, but another order can reverse its sign. r²SCAN has no unique form for spins that can tilt. On 60 random magnets with small cells, in the DFT code but with smearing, older PAW data and coarser k-meshes, the spin–orbit part in its multicollinear form, which we trust less, differed from the projected form's by a median of 21%, and had the other sign for 6."}, "notes": ["The anisotropy field is 2K/M, the magnetic hardness is √(K/μ₀M²), and the bound on the energy product is for a coercivity as large as that field.", "The anisotropy is for 0 K, and includes the dipolar energy. We haven't tested the orbital moments against measurements.", "An element's sites are numbered as they come in the structure.", "The remaining notes are on the crystal's structure and ground state.", "r²SCAN puts the magnetic metals Cr, Fe and Co too low in energy beside many of their compounds, so one that has been made can seem unstable, most of all where that element is among its competing phases.", "r²SCAN can give a metal moments that are too large, or that the real one lacks, and can choose the wrong order."], "values": {"anisotropy_constant_MJ_per_m3": 0.28, "anisotropy_energy_meV_per_magnetic_atom": 0.039, "easy_axis": "c", "direction_is_clear_of_the_k_point_error": true, "anisotropy_field_T": 1.2, "magnetic_hardness_parameter": 1.04, "bound_on_the_energy_product_kJ_per_m3": 65, "spin_magnetisation_T": 0.57, "orbital_moments_μB": {"spins along c": {"Co": 0.077, "Ni1": 0.061, "Ni2": 0.02, "Ni3": 0.018, "Ni4": 0.04}, "spins along a": {"Co": 0.081, "Ni1": 0.044, "Ni2": 0.02, "Ni3": 0.027, "Ni4": 0.036}}}, "structure": {"cell": {"a": 3.518, "c": 10.597}, "sites": [["Co", "1a", 0, 0, 0], ["Ni", "1c", 0.5, 0.5, 0], ["Ni", "2e", 0, 0.5, 0.5], ["Ni", "2h", 0.5, 0.5, 0.3317], ["Ni", "4i", 0, 0.5, 0.1623], ["Ga", "2g", 0, 0, 0.3328]], "relaxed_in": "r²SCAN", "starting_structure": "a calculated one from the Alexandria database"}, "ground_state": {"method": "r²SCAN", "program": "dft", "energy_above_hull_meV_per_atom": 5, "magnetic_order": "ferromagnetic"}, "notes_on_the_results": {"notes": ["Spin–orbit coupling is added to the collinear state by second variation. In r²SCAN the spin moments within atomic spheres are Co 2.10, Ni1 0.81, Ni2 0.37, Ni3 0.43, Ni4 0.66, Ga −0.03 μB. The magnetic atoms are taken to be those of Co, Ni1 and Ni4.", "The easy axis is c. Spins at right angles to it, along a, cost 0.0386 meV per magnetic atom more, so K = 0.283 MJ/m³, to within about 0.036 from the k-points and how they are summed.", "In meV per magnetic atom, the energy along a less that along c is made of +0.048 from spin–orbit coupling in second variation with smearing, −0.001 from removing the smearing and −0.008 from the dipolar fields between the atoms (without a sample's shape). Half the change in each element's spin–orbit energy is Co −0.033, Ni +0.082, Ga −0.001. That splits what two elements cause together equally between them, and would add up to the first part if second order were exact.", "Orbital moments are means over a site's atoms, projected on orthogonalised (Löwdin) atomic orbitals, in second variation, and positive where parallel to the atom's spin.", "The dipolar part is summed over the spin density of the run without spin–orbit coupling. It leaves out each atom's field on itself, taking an atom to be all the points that lie nearest to it.", "In its projected form, r²SCAN sees the spin density only along the direction that is being tested, so a tilt of the spins away from that direction has no exchange field. Symmetry lets the spins cant when they lie along some of these directions. The projected form leaves out the energy of that canting, which can exceed the whole anisotropy, and reverse its sign.", "The finest k-mesh has 2,304 points. The directions' energies are summed on it by tetrahedra, which have no smearing but converge more slowly with the k-mesh. The density, the spin and orbital moments and the elements' shares have a Gaussian smearing of 0.1 eV. The PAW data and the cutoff, of 561 eV, are the defaults of the DFT code."]}, "run_times": {"this_property": ["r²SCAN single point (12 atoms, 288 k-points, spin-polarised): 45 s on 4 vCPUs (Intel Xeon).", "NumPy and SciPy, dipolar sum over the spin density: 8 s on 4 vCPUs (Intel Xeon).", "r²SCAN single point with force-theorem magnetic anisotropy, continued from the converged state (12 atoms, 288 k-points, 2,304-point k-mesh for the non-self-consistent bands, spin-polarised): 5.4 min on 4 vCPUs (Intel Xeon).", "Together these used 25 vCPU-minutes."]}}